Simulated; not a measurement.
{"material": "amorphous Sn₆₃In₃₇ oxide", "family": "amorphous oxide semiconductors", "design": {"base": "In", "second": "Sn", "second_percent": 63, "third": null, "third_percent": 0, "fourth": null, "fourth_percent": 0}, "nominal_atomic_percent": {"In": 13.14, "O": 64.48, "Sn": 22.38}, "method": "One cell of this glass, which learned potentials quenched from the melt and DFT then relaxed. One cell's values scatter about the glass's. Springs kept the hot anions from pairing. So fast a quench leaves more disorder than a real glass has, and the composition may really crystallise or unmix. VASP then calculated the cells in r²SCAN+rVV10 at one k-point, without spin. A cell counts as relaxed if no force is over 0.15 eV/Å. A learned potential proposes how the ions follow a strain or a field, and directions in which it slides are pinned. That can leave one cell's modulus a fifth too high. The moduli are Voigt's averages, an upper bound. Neighbours are counted within 1.32 times the cation's usual distance to its three nearest anions, and their means are over the cations. The mean bond length averages each kind of bond's median. The formation energy is from the elements' crystals and molecules, whose runs had their own cutoff and k-meshes, with no correction. The electrons' responses are plain r²SCAN's. ε∞ is from our DFT code, by perturbation theory on a 3×3×3 mesh, with the cells as VASP had relaxed them. The ions' part of κ is VASP's, with Born charges from a finite field at one k-point. The spectrum is VASP's, of independent electrons on a 3×3×3 mesh, with the empty bands raised by HSE06's shift. Tauc's line is fitted where α is 30,000 to 200,000 per cm, and no gap is given where it ends well below the cells' lowest transitions. The index is at 633 nm, from our DFT code's ε∞, with that spectrum's dispersion.", "check_against_measurements": {"summary": "Against measurements on dense films and bulk glasses of oxides and oxynitrides, this method's mean error, and its root-mean-square error in a change, were: density 1% low and 5% (45 cases); Young's modulus 18% low and 21% (29 cases); index 1% high and 3% (34 cases); dielectric constant κ 3% low and 37% (76 cases); Tauc gap 13% low and 23% (31 cases, and 1 with no value). Over amorphous materials of all sorts, they were 1% high and 2% for 50 bond lengths, and 1% high and 13% for 53 coordination numbers. No formation energy or thermal conductivity was compared. Those cases had ε∞ from VASP's finite field at one k-point, so the index and κ with our DFT code's ε∞ haven't been compared with measurements.", "properties": {"density": {"bar": "met", "least_change_taken_as_resolved": "12%"}, "Young's modulus": {"bar": "missed, with an error in a change of 21% (23% among films), against a bar of 11% and 64% for predicting no change", "least_change_taken_as_resolved": "26%"}, "refractive index": {"bar": "missed, with an error in a change of 4.1% among films, against a bar of 3.5% and 19% for predicting no change", "least_change_taken_as_resolved": "7%"}, "dielectric constant κ": {"bar": "missed, with an error in a change of 37% (45% among films), against a bar of 15% and 90% for predicting no change", "least_change_taken_as_resolved": "57%"}, "mean bond length": {"bar": "missed, with an error in a change of 2.7% among films, against a bar of 2% and 22% for predicting no change", "least_change_taken_as_resolved": "4%"}, "mean coordination number": {"bar": "missed, with an error in a change of 13% (15% among films), against a bar of 10% and 69% for predicting no change", "least_change_taken_as_resolved": "17%"}}}, "atoms_in_the_cell": {"In": 12, "O": 62, "Sn": 22}, "density_g_per_cm3": 6.813, "youngs_modulus_gpa": 123.225, "mean_coordination": 5.941, "mean_bond_length_angstrom": 2.103, "formation_energy_ev_per_atom": -1.764, "static_dielectric_constant": 16.123, "refractive_index": 2.204, "bulk_modulus_gpa": 123.919, "shear_modulus_gpa": 46.177, "electronic_dielectric_constant": 4.519, "hse06_gap_between_levels_at_gamma_ev": 2.053, "failures": [], "structure_from_the_learned_potential": {"cubic_cell_side_angstrom": 10.694, "positions_angstrom": {"In": [[9.545, 6.986, 9.003], [2.227, 2.261, 0.632], [5.877, 7.396, 2.881], [3.938, 5.489, 7.756], [7.541, 4.846, 1.2], [6.328, 10.669, 5.96], [1.329, 3.171, 3.995], [6.511, 7.52, 6.25], [9.065, 3.316, 8.068], [3.956, 0.084, 8.025], [6.327, 6.902, 9.592], [5.218, 3.185, 2.715]], "O": [[2.414, 5.513, 1.717], [10.527, 1.926, 4.903], [4.956, 7.435, 4.725], [5.541, 5.161, 2.274], [3.998, 3.499, 8.665], [7.789, 10.453, 7.507], [1.529, 3.781, 10.081], [5.128, 7.191, 0.846], [4.167, 3.205, 0.721], [0.808, 9.492, 9.579], [1.959, 4.834, 7.238], [0.062, 4.721, 4.85], [2.42, 8.309, 0.731], [8.94, 8.918, 10.178], [2.479, 10.032, 6.512], [5.35, 1.166, 2.313], [10.535, 9.035, 2.098], [3.419, 3.168, 3.813], [2.813, 0.277, 1.187], [7.085, 2.892, 0.6], [6.092, 8.94, 9.913], [7.563, 8.958, 5.219], [9.76, 5.252, 7.745], [0.875, 3.259, 1.976], [7.783, 0.339, 0.607], [8.864, 1.412, 2.503], [5.963, 6.153, 7.702], [3.48, 9.251, 9.307], [4.516, 0.429, 4.778], [10.426, 6.474, 2.516], [1.82, 6.988, 5.115], [2.559, 9.004, 3.765], [8.35, 3.152, 6.09], [8.146, 6.5, 10.637], [5.621, 0.888, 9.535], [10.623, 9.564, 4.839], [6.976, 3.547, 8.246], [0.201, 2.411, 7.943], [0.251, 0.99, 0.324], [7.868, 6.538, 2.558], [3.119, 7.367, 7.384], [8.27, 7.819, 7.599], [4.908, 9.384, 2.252], [1.899, 0.94, 3.724], [0.457, 6.658, 10.337], [6.134, 2.937, 4.635], [4.637, 4.319, 6.164], [7.463, 8.94, 2.362], [2.281, 1.218, 9.057], [5.782, 4.965, 10.285], [9.504, 4.053, 0.368], [9.875, 7.188, 5.179], [10.471, 10.571, 7.098], [7.535, 0.663, 4.415], [2.313, 2.163, 6.26], [5.053, 9.175, 6.76], [7.409, 5.756, 5.294], [5.166, 1.474, 7.011], [8.479, 3.984, 3.168], [8.961, 1.434, 9.335], [0.489, 7.575, 7.729], [3.388, 6.28, 9.681]], "Sn": [[1.087, 0.437, 5.528], [4.076, 5.373, 0.703], [9.038, 2.046, 0.63], [7.094, 0.187, 2.479], [3.599, 0.027, 3.098], [5.65, 2.922, 9.731], [6.618, 4.189, 6.273], [1.132, 9.84, 0.819], [4.335, 9.001, 0.373], [9.22, 9.101, 6.344], [0.673, 5.008, 0.85], [8.662, 2.318, 4.315], [2.019, 7.745, 9.164], [0.214, 0.623, 8.898], [2.06, 3.092, 8.191], [7.421, 10.401, 9.457], [4.214, 2.39, 5.496], [8.882, 7.974, 1.308], [3.373, 8.377, 5.665], [9.063, 5.681, 4.053], [0.526, 5.974, 6.427], [0.702, 7.987, 3.757]]}}, "structure_relaxed_by_dft": {"cubic_cell_side_angstrom": 10.668, "positions_angstrom": {"In": [[9.523, 6.982, 8.974], [2.217, 2.258, 0.628], [5.861, 7.361, 2.882], [3.925, 5.474, 7.738], [7.522, 4.833, 1.186], [6.311, 10.649, 5.949], [1.33, 3.172, 3.972], [6.482, 7.499, 6.232], [9.047, 3.319, 8.076], [3.943, 0.083, 8.01], [6.31, 6.886, 9.564], [5.225, 3.17, 2.701]], "O": [[2.399, 5.498, 1.73], [10.505, 1.933, 4.896], [4.926, 7.403, 4.715], [5.522, 5.151, 2.277], [3.985, 3.482, 8.637], [7.779, 10.433, 7.483], [1.529, 3.79, 10.051], [5.105, 7.175, 0.845], [4.152, 3.192, 0.721], [0.806, 9.462, 9.567], [1.951, 4.818, 7.205], [0.062, 4.717, 4.821], [2.42, 8.29, 0.762], [8.93, 8.901, 10.146], [2.463, 10.006, 6.498], [5.35, 1.149, 2.317], [10.5, 9.03, 2.094], [3.419, 3.148, 3.793], [2.836, 0.277, 1.167], [7.056, 2.873, 0.622], [6.081, 8.919, 9.897], [7.536, 8.93, 5.187], [9.746, 5.246, 7.732], [0.855, 3.252, 1.96], [7.767, 0.331, 0.613], [8.861, 1.409, 2.506], [5.955, 6.114, 7.678], [3.475, 9.214, 9.287], [4.499, 0.425, 4.78], [10.393, 6.469, 2.484], [1.813, 6.97, 5.089], [2.553, 8.993, 3.756], [8.357, 3.181, 6.084], [8.128, 6.484, 10.602], [5.599, 0.872, 9.526], [10.586, 9.55, 4.812], [6.956, 3.519, 8.238], [0.194, 2.4, 7.923], [0.253, 0.993, 0.332], [7.844, 6.516, 2.546], [3.1, 7.342, 7.361], [8.232, 7.797, 7.576], [4.905, 9.348, 2.268], [1.884, 0.935, 3.686], [0.457, 6.658, 10.313], [6.142, 2.926, 4.626], [4.625, 4.313, 6.139], [7.456, 8.909, 2.35], [2.272, 1.209, 9.045], [5.767, 4.95, 10.259], [9.471, 4.04, 0.329], [9.838, 7.18, 5.158], [10.448, 10.533, 7.085], [7.54, 0.656, 4.422], [2.31, 2.15, 6.247], [5.043, 9.152, 6.759], [7.379, 5.743, 5.27], [5.165, 1.478, 7.004], [8.467, 3.972, 3.145], [8.934, 1.423, 9.316], [0.483, 7.572, 7.695], [3.365, 6.257, 9.66]], "Sn": [[1.081, 0.439, 5.504], [4.058, 5.362, 0.711], [9.019, 2.04, 0.635], [7.099, 0.176, 2.488], [3.599, 0.032, 3.089], [5.624, 2.903, 9.717], [6.606, 4.181, 6.273], [1.139, 9.824, 0.831], [4.328, 8.994, 0.384], [9.187, 9.081, 6.321], [0.663, 5.005, 0.841], [8.64, 2.323, 4.314], [2.01, 7.73, 9.137], [0.208, 0.613, 8.881], [2.047, 3.083, 8.17], [7.41, 10.373, 9.435], [4.208, 2.389, 5.488], [8.87, 7.951, 1.294], [3.361, 8.357, 5.651], [9.032, 5.669, 4.037], [0.525, 5.962, 6.403], [0.699, 7.976, 3.739]]}}, "run_times": ["melt and quench on the learned potential PET-MAD-S 1.6, 2 runs (104 atoms): 8,827 to 8,857 s each on 4 vCPUs (AMD EPYC).", "r²SCAN response to a field in our DFT code, 4 runs (96 to 104 atoms): 28 to 30 s each on one H100."]}